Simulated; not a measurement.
{"formula": "LiN3", "space_group": "C2/m", "property": "vacancy", "of": {"defect": "N vacancy", "site": ["N", "4i", 0.3849, 0, 0.2605], "charge": 0}, "method": {"name": "r²SCAN supercell, relaxed in a fixed cell", "program": "dft", "known_error": "In 25 pure metals the vacancy's energy was 0.3 eV from the measured one on average and up to 1.1 eV off, and five vacancies other than O's in compounds with a gap were 0.2 to 1.1 eV too low; no alloy or metallic compound was checked, and of magnetic compounds only two oxides, whose O vacancies were 0.3 and 0.9 eV too high."}, "notes": ["It is in a supercell of 96 atoms that repeats every 10.6 Å.", "Only the neutral defect was calculated, though in a crystal with a gap a charged one may cost less.", "An element's sites are numbered in the order in which the structure lists them.", "The remaining notes are on the crystal's structure and ground state.", "r²SCAN makes azides too stable beside N₂. So an azide can seem stable though the real one would release energy by giving off N₂.", "The gap in r²SCAN is typically 20 to 30% too narrow, by our tests."], "caution": "Some of these results are doubtful; see the notes after them.", "structure": {"cell": {"a": 5.541, "b": 3.296, "c": 4.849, "beta": 105.03}, "sites": [["Li", "2a", 0, 0, 0], ["N", "2d", 0, 0.5, 0.5], ["N", "4i", 0.3849, 0, 0.2605]], "relaxed_in": "r²SCAN", "starting_structure": "a calculated one from the Materials Project"}, "values": {"formation_energy_with_its_atom_put_in_its_element_eV": 0.63, "the_same_with_no_atom_moved_eV": 0.94, "element_as": "N₂ molecules", "change_of_net_moment_muB": 1.0}, "ground_state": {"method": "r²SCAN", "program": "dft", "energy_above_hull_meV_per_atom": 52, "magnetic_order": "none"}, "notes_on_the_results": {"notes": ["Of the sites that DFT relaxed, the cheapest is N2.", "Relaxing moves the nearest atom, N, by 0.61 Å inwards. The distances that shorten by 0.4 Å or more, to under 3.6 Å, are 1 Li–N from 3.17 to 2.56 Å, 2 Li–N from 3.85 to 3.30 Å, 2 N–N from 4.10 to 3.48 Å and 1 N–N from 3.90 to 3.48 Å. One further N atom moves by 0.6 Å.", "The crystal's gap in r²SCAN is 4.14 eV, and the vacancy leaves 1.0 electrons in it, about 3.4 eV above the valence band.", "A learned potential (PET-OMat) gave DFT its first guesses, and found no other low minimum by pushing the atoms around this vacancy. From the undistorted crystal, DFT reached the same energy. Also relaxed: N1, at the same energy (its largest move is N's 0.59 Å, its shortest new contact is N–N at 1.17 Å and its highest filled level lies about 3.4 eV above the valence band).", "The crystal lies above a mixture that has elemental N, so N's chemical potential in it may be above the element's, which would raise the energy by as much."]}, "run_times": {"this_property": ["The learned potential PET-OMat, relaxations of a supercell with a vacancy (95 atoms, 2 defect positions): 5.0 min on 16 vCPUs (AMD EPYC).", "r²SCAN relaxation in a fixed cell, 9 runs (9 k-points): from 22 s (95 atoms, 8 steps) to 48 s (95 atoms, spin-polarised, 6 steps) on 16 vCPUs (AMD EPYC), summing to 4.9 min.", "r²SCAN single point, 12 runs (95 atoms, spin-polarised): from 17 s (9 k-points) to 48 s (18 k-points) on 16 vCPUs (AMD EPYC), summing to 5.0 min.", "r²SCAN single point, 2 runs (4 atoms): 4 s (216 k-points) and 5 s (432 k-points) on 4 vCPUs (AMD EPYC).", "Together these used 4.0 vCPU-hours.", "Its runs, timed or not, include those on the perfect crystal, but not any shared ones behind its element's energy."]}}